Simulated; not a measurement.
{"formula": "Cr4Mn2Al3C3", "space_group": "C2/c", "property": "altermagnetism and spin splitting", "method": {"name": "r²SCAN", "program": "dft", "known_error": "Its classing of a given order agreed with a second analysis for all 137 antiferromagnets in our tests, so it is as sure as the calculated order and structure."}, "notes": ["The remaining notes are on the crystal's structure and ground state.", "r²SCAN puts the magnetic metals Cr, Fe and Co too low in energy beside many of their compounds, so one that has been made can seem unstable, most of all where that element is among its competing phases.", "r²SCAN can give a metal moments that are too large, or that the real one lacks, and can choose the wrong order."], "structure": {"cell": {"a": 8.586, "b": 4.982, "c": 13.114, "beta": 102.69}, "sites": [["Cr", "8f", 0.1111, 0.0866, 0.0842], ["Cr", "8f", 0.2238, 0.0822, 0.4159], ["Mn", "8f", 0.0518, 0.4174, 0.9079], ["Al", "4e", 0, 0.9248, 0.25], ["Al", "8f", 0.1708, 0.4129, 0.2501], ["C", "4c", 0.25, 0.25, 0], ["C", "8f", 0.083, 0.2508, 0.5]], "relaxed_in": "r²SCAN", "starting_structure": "a calculated one from the Open Quantum Materials Database"}, "values": {"is_altermagnet": false, "largest_spin_moment_within_a_sphere_μB": 2.53, "best_other_order_less_best_altermagnet_meV_per_magnetic_atom": -54}, "ground_state": {"method": "r²SCAN", "program": "dft", "energy_above_hull_meV_per_atom": 8, "magnetic_order": "antiferromagnetic"}, "notes_on_the_results": {"notes": ["In the calculated order, spins are opposed in all of the Cr1–Cr1 pairs at 2.72 Å and in all of the Cr2–Cr2 pairs at 2.73 Å. An element's sites are numbered as they come in the structure. The real crystal's pattern can be another.", "It isn't an altermagnet, since an inversion takes one spin's atoms to the other's, which makes the two spins' bands the same at every k-point. Of the orders that were searched, the best altermagnet lies 54 meV per Cr or Mn atom higher. That compares the best order of each sort on the structure and k-points of the search's rougher runs, and so leaves out what each gains by relaxing. The two oppose about the same shares of the near pairs of spins, so a list of orders by those shares may show them as one."]}}